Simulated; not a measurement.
{"formula": "Li4V(BO3)2", "space_group": "Pnnm", "property": "band gap", "method": {"name": "HSE06, without phonons or spin–orbit coupling", "program": "dft", "known_error": "In our tests on seven magnetic oxides of Ti or V, HSE06's gap was 0.9 to 2.2 eV wider than the measured one."}, "notes": ["Whether the gap is direct is judged in the zone of the magnetic cell, which is twice as large as the crystal's primitive cell and folds its bands.", "Excitations within a partly filled d shell can absorb light far below this gap.", "The remaining notes are on the crystal's structure and ground state.", "r²SCAN+U can choose the wrong magnetic order, or give one to a crystal that really has none."], "caution": "The crystal's structure or ground state is in some doubt; see the notes after the results.", "values": {"band_gap_eV": 4.08, "gap_type": "indirect, but nearly direct", "least_direct_gap_eV": 4.1, "sizes_of_the_largest_moments_within_atomic_spheres_μB": {"V": 2.34}}, "structure": {"cell": {"a": 7.779, "b": 9.177, "c": 3.292}, "sites": [["Li", "4g", 0.1744, 0.4483, 0], ["Li", "4g", 0.4864, 0.7998, 0], ["V", "2a", 0, 0, 0], ["B", "4g", 0.2262, 0.7038, 0], ["O", "4g", 0.0704, 0.6373, 0], ["O", "4g", 0.24, 0.8541, 0], ["O", "4g", 0.375, 0.6175, 0]], "relaxed_in": "r²SCAN+U (U = 1 eV on V)", "starting_structure": "a calculated one from the Alexandria database"}, "ground_state": {"method": "r²SCAN+U", "program": "dft", "energy_above_hull_meV_per_atom": 26, "band_gap_eV": 3.15, "magnetic_order": "antiferromagnetic"}, "notes_on_the_results": {"notes": ["The remaining notes are on the crystal's structure and ground state.", "The lowest calculated mixture of competing phases rests on the fitted energy of V, with which that metal's compounds are usually off by 0.1 eV for each of its atoms, and seldom by over 0.3. Alloys and other metal-rich compounds of V are left out in r²SCAN+U, and one of them might lower the mixture."]}, "run_times": {"this_property": ["HSE06 single point with band energies (52 atoms, 12 k-points, bands at 9 k-points, spin-polarised): 5.0 min on 16 vCPUs (Intel Xeon)."]}}